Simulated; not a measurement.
{"formula": "Ta3Zn2N", "space_group": "P4_132", "property": "surface energy and work function", "of": {"face": "(1 0 0)", "termination": "half a plane of TaN, with Zn at 0.37 Å beneath it as cut"}, "method": {"name": "r²SCAN on a slab", "program": "dft", "known_error": "In our r²SCAN tests, work functions were 0.2 eV too low on average and up to 0.7 (37 faces of 16 crystals), and five elements' mean surface energies within 21% of measurement; compounds' are untested."}, "notes": ["The surface stress is rough: in our test on one face of a metal, it went from 0.8 to 1.9 N/m with the mesh and the thickness.", "The cut leaves half of one plane on each side, and a face that ends in a whole plane can have very different values.", "The cut breaks 31.1 Ta–Zn (2.86 to 2.97 Å), 16.6 Ta–Ta (2.86 to 2.94 Å), 8.3 Ta–N (2.17 Å) and 6.2 Zn–Zn (2.57 Å) bonds per nm², for the two new faces together.", "The slab is bare and stoichiometric. A learned potential (PET-OMat) chose its cut and starting positions, from which r²SCAN relaxed it. A reconstruction may have been missed, and no other thickness was tried.", "The values leave out spin–orbit coupling."], "values": {"surface_energy_J_per_m2": 2.83, "work_function_eV": 4.07, "tensile_surface_stress_averaged_over_directions_N_per_m": 2.3, "outer_atoms_move_out_from_slab_middle_A": {"N": -0.33, "Ta": -0.27}}, "structure": {"cell": {"a": 6.949}, "sites": [["Ta", "12d", 0.125, 0.2068, 0.4568], ["Zn", "8c", 0.0713, 0.0713, 0.0713], ["N", "4a", 0.375, 0.375, 0.375]], "relaxed_in": "r²SCAN", "starting_structure": "a calculated one from the Alexandria database", "slab": {"atoms": 96, "thickness_A": 13.9, "surface_cell": {"a": 9.83, "b": 9.83, "gamma": 90.0}}}, "ground_state": {"method": "r²SCAN", "program": "dft", "energy_above_hull_meV_per_atom": 14, "magnetic_order": "none"}, "notes_on_the_results": {"notes": ["Another cut of this face gives 2.84 J/m², as the mean of its two sides."]}, "run_times": {"this_property": ["The learned potential PET-OMat, first guess at the structure, which DFT may not use (24 atoms): 6 s on 4 vCPUs (AMD EPYC).", "The learned potential PET-OMat, screening and relaxations of candidate slabs, 4 runs: from 37 s (at most 112 atoms, 1 face) to 80 s (at most 112 atoms, 5 faces) on 16 vCPUs, summing to 4.1 min.", "r²SCAN relaxation in a fixed cell (72 atoms, 24 k-points, cell with vacuum, 5 steps): 6 s on one H100 GPU.", "r²SCAN single point, 3 runs: from 3.0 min (72 atoms, 48 k-points, cell with vacuum) to 8.0 min (24 atoms, 612 k-points) on 4 vCPUs (AMD EPYC), summing to 16 min.", "r²SCAN relaxation in a fixed cell, 5 runs (cell with vacuum): from 43 s (72 atoms, 16 k-points, 6 steps) to 5.9 min (96 atoms, 18 k-points, 7 steps) on 16 vCPUs (AMD EPYC), summing to 13 min.", "r²SCAN single point, 8 runs: from 27 s (24 atoms, 640 k-points) to 4.8 min (96 atoms, 36 k-points, cell with vacuum) on 16 vCPUs (AMD EPYC), summing to 15 min.", "Together these used 9.6 vCPU-hours and 6 s of an H100.", "These runs were for 6 cuts of its faces together."]}}